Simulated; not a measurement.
{"formula": "C5H4ClN3O2", "space_group": "Pnma", "property": "spin–orbit splittings at the band edges", "method": {"name": "r²SCAN with spin–orbit coupling", "program": "dft", "known_error": "In our tests on 11 semiconductors with no atom heavier than tellurium, r²SCAN's split-off energies were typically 5% under the measured ones (in Carrier and Wei, arXiv:cond-mat/0403409), while its gaps are usually too narrow, and its spin splittings have had only one test against measurement (Sakano et al., arXiv:1205.3005)."}, "notes": ["The bands, and so the gap, were made self-consistent with spin–orbit coupling, with no atom moved.", "The crystal has an inversion, which with time reversal keeps every level twofold, so no band's spins are split.", "Coordinates of k are in the reciprocal axes of the conventional cell.", "The remaining notes are on the crystal's structure and ground state.", "In a crystal of molecules, the gap in r²SCAN+rVV10 was typically 35 to 45% narrower than by G₀W₀ in our tests."], "values": {"r²SCAN_gap_without_the_coupling_eV": 2.58, "r²SCAN_gap_with_the_coupling_eV": 2.58, "valence_top_at": "near k = (0.33, 0.17, 0.5)", "conduction_bottom_at": "zone-boundary point k = (0, 0.5, 0)", "valence_spin_splitting_meV": 0, "valence_spin_splitting_coefficient_α_eV_Å": 0, "conduction_spin_splitting_meV": 0, "conduction_spin_splitting_coefficient_α_eV_Å": 0}, "structure": {"cell": {"a": 14.422, "b": 5.954, "c": 7.21}, "sites": [["C", "4c", 0.074, 0.25, 0.0591], ["C", "4c", 0.0918, 0.25, 0.8731], ["C", "4c", 0.1493, 0.25, 0.1848], ["C", "4c", 0.2387, 0.25, 0.1009], ["C", "4c", 0.2468, 0.25, 0.9076], ["H", "4c", 0.0037, 0.25, 0.1116], ["H", "4c", 0.0651, 0.25, 0.4082], ["H", "4c", 0.1821, 0.25, 0.4633], ["H", "4c", 0.3153, 0.25, 0.8464], ["O", "4c", 0.3159, 0.25, 0.3795], ["O", "4c", 0.397, 0.25, 0.1269], ["N", "4c", 0.1318, 0.25, 0.3658], ["N", "4c", 0.1755, 0.25, 0.7922], ["N", "4c", 0.3217, 0.25, 0.2083], ["Cl", "4c", -0.0023, 0.25, 0.7233]], "relaxed_in": "r²SCAN+rVV10", "starting_structure": "a measured one from the Crystallography Open Database"}, "ground_state": {"method": "r²SCAN+rVV10", "program": "dft", "energy_above_hull_meV_per_atom": 429, "magnetic_order": "none"}, "notes_on_the_results": {"notes": ["Without the coupling, neither edge is a threefold level that lies clear of the other bands, so no split-off energy is given.", "The remaining notes are on the crystal's structure and ground state.", "Its volume ends 7% smaller than in the measured structure from which it began. The calculation leaves out thermal and zero-point expansion."]}, "run_times": {"this_property": ["r²SCAN single point (60 atoms, 18 k-points): 27 s on 4 vCPUs (AMD EPYC).", "r²SCAN single point (60 atoms, 60 k-points): 13 s on 16 vCPUs (AMD EPYC).", "r²SCAN single point with band energies, 3 runs (60 atoms, 18 k-points): from 9 s (bands at 10 k-points) to 18 s (bands at 37 k-points) on 16 vCPUs (AMD EPYC), summing to 41 s.", "r²SCAN+SOC single point with band energies (60 atoms, 18 k-points, with a search for the band edges over many further k-points): 32 s on 16 vCPUs (AMD EPYC).", "Together these used 25 vCPU-minutes."]}}